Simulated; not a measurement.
{"property": "capture of carriers at a defect's level", "host": "α-quartz SiO₂", "formula": "SiO2", "space_group": "P3_221", "defect": "Hf on a site of Si next to a vacancy of Si", "symbol": "Hf_Si–v_Si", "level": "(-2/-3)", "method": "Every value is calculated by DFT, and not measured, in our plane-wave PAW DFT code. Each is under its method's name: the screened hybrid HSE06; DD-r²SCAN, which is r²SCAN with a share of 1/ε∞ = 0.417 of unscreened exact exchange; the middle-range hybrid HISS; or plain r²SCAN, whose gap is too narrow. The cell has 144 sites, on r²SCAN's lattice, with one mean-value k-point and smooth cutoffs centred on 510 eV (HSE06 and HISS) and 540 eV (DD-r²SCAN and r²SCAN). Each charge's start came from a search of many sites, shapes and spins in r²SCAN and HSE06, on an earlier build. HSE06 relaxed those starts. To find two states that a downhill path joins, one charge's structure is then given the other charge and relaxed. Each method relaxed both states at those spins, and followed each along the line through the minima, with closed shells kept unpolarised. Lower electronic states were searched for at both minima's structures, and not at the other points. The points take a looser SCF tolerance than the default, which moved a test's energy by under 0.2 meV. Where the carrier leaves its orbital on the defect, the difference of the two curves is extended as a straight line. Levels have Kumagai and Oba's correction (Phys. Rev. B 89, 195205), and count from that method's own band edges. The ions beyond the cell are added, as a second vibration that a point charge displaces, to the relaxation energies, Huang–Rhys factors, light, barriers and cross-sections. Cross-sections follow Alkauskas, Yan and Van de Walle (Phys. Rev. B 90, 075202), on each method's anharmonic curves. All take HSE06's electron–phonon coupling with the bands within 26 meV of the edge, uncorrected for the cell's charge, and a point charge's Sommerfeld factor at HSE06's harmonic mean mass. That analysis is by our own code. There is no spin–orbit coupling, dispersion term, vibrational entropy or narrowing of the gap by vibrations.", "lab_check": {"result": "This kind missed most of the marks that were set before it was compared with measurements. Only its levels passed. The figures are HSE06's, mostly for Si, Ge and GaN, and no gate oxide or silicon nitride was checked.", "levels": "Passed in HSE06 and DD-r²SCAN, and missed in the other two. 55 of 57 were found, and missed by 0.13 eV on average (10% of the gap), and by up to 0.67. DD-r²SCAN's missed by 0.13, HISS's by 0.18 and r²SCAN's by 0.28. Differences within a host missed by 0.14 eV, which is 90% of their mean size, though those over 0.2 eV had the right sign in 93% of pairs. The only three in oxides (Ga₂O₃ and ZnO) were all about 0.4 eV too shallow (34 to 71% of their depth). HSE06's gaps of GaN and AlN are 8% too narrow, and the other hybrids' 5 to 16% too wide. Oxides' gaps may be further off.", "relaxation_energies": "Missed. 20 were too large by 0.17 eV on average (53% of the measured mean), as an offset and not a factor, and the other hybrids' were larger still. In GaN about 0.07 eV of that comes from how the measured ones are defined. Changes within a host were good to 28%, and those over 0.1 eV had the right sign in 96% of pairs. Ten phonon energies were 37% too low, largely as they leave out the ions beyond the cell.", "light": "Missed. All 16 energies were too low, by 0.45 eV on average (17%; DD-r²SCAN's missed by 12% and HISS's by 11%) and by up to 1.3 in ZnO, though changes over 0.2 eV within a host all had the right sign. Ten widths in GaN were within 11% on average, but their order was unreliable.", "cross_sections": "Missed badly. 30 of 44 got a value. The 16 that release under three times their relaxation energy were off by a median factor of 10, and by up to 10⁵. The other 14 were off by a median factor of about 6,000, and by up to 10¹⁰ or more, nearly all too low, as were all 7 at attractive centres.", "barriers": "Missed. The cross-sections' own had a value for only 11, which missed by 0.02 eV on average, or as much as their size. Of the 16 classical barriers on the curves, 8 were under 0.1 eV, and the rest were 0.12 to 2.3 eV. So a high barrier or a small cross-section here doesn't show that the real capture is slow."}, "known_error": "A random sample, of 69 levels of 25 defects, was repeated in HSE06 in a cell about twice as large, at one k-point. In gaps over 2 eV the levels moved by 0.3% of the gap on average, the relaxation energies by 1.5% of their mean and the barriers by 5% of theirs. In narrower gaps those were 1.3%, 7% and 27%, the last mostly in a few cases. Cross-sections typically moved under twofold, but at worst by over 10⁵ (in Ge). By the later, fuller set of those repeats, about one in nine distances between the minima, and one in seven Huang–Rhys factors, moved by 10% or more. Searching 26 crossings in all coordinates changed their barriers by about 20% of their mean, and lowered 5 by over 0.1 eV. In a small cell, VASP's HSE06 repeated 172 sums of the two relaxation energies to 0.3% of their mean in the wider gaps, and to 0.5% in the narrower. In one more it ended in another electronic state, and was 55% higher. A barrier that rests on an extended curve is rough. Searching 61 defects again, with three times the random moves, found a lower state at 7 of their 183 stable charges (4%).", "definitions": "Q is the mass-weighted distance along the straight line from the higher charge's minimum (x = 0) to the lower's (x = 1). A charge's relaxation energy is its energy at the other's structure above its own minimum. Its phonon energy is from the cell's curvature along Q about that minimum, and its Huang–Rhys factor counts the phonons in its relaxation. A barrier on the curves is the least classical energy at which the two states meet, with the carrier at its band's edge. Tunnelling or a crossing off the line can make a real activation energy far lower, and a repulsive centre's field adds to it. Marcus's is (released − λ)²/4λ, for the mean relaxation energy λ, where the two are within twofold. A capture is inverted if it releases more than the final charge's relaxation energy. Light's energies are vertical ones, between the level and that band's edge. They're given where they lie in the gap and both charges keep the carrier on the defect, and don't show that it glows. A width is at half height, for a Gaussian. It takes one vibration along the line for all those in the cell, and so is narrower than they would give wherever soft and stiff ones both take part. A cross-section is for direct capture by many phonons alone, into one final structure, and is the coefficient over √(3kT/m), with the density-of-states mass. It leaves out capture through excited or hydrogen-like states, other vibrations, Auger capture and light, so a real one can be far larger. The carrier is taken to be in its band, though many oxides trap holes by themselves. A host's atom between the sites, with an empty site beside it, has sometimes just swung aside by about 1 Å, with its bonds whole. A small v is a vacancy.", "notes_with_values_in_HSE06_unless_they_name_another_method": ["Some of these results are doubtful; see the notes after them."], "band_gap_eV": {"HSE06": 7.82, "DD-r²SCAN": 10.58, "HISS": 8.97, "r²SCAN": 6.61}, "level_above_valence_band_eV": {"HSE06": 5.36, "DD-r²SCAN": 6.72, "HISS": 5.97, "r²SCAN": 4.23}, "distance_between_the_minima_u½Å": {"HSE06": 11.97, "DD-r²SCAN": 12.56, "HISS": 12.2, "r²SCAN": 11.61}, "longest_move_of_an_atom_Å": {"HSE06": 1.53, "DD-r²SCAN": 1.62, "HISS": 1.58, "r²SCAN": 1.45}, "part_of_each_relaxation_energy_from_ions_beyond_the_cell_eV": 0.33, "states": [{"charge": -2, "net_spin_μB": 0, "structure_in_HSE06": "One O lies between the sites, with 1 O at 1.44 Å and 1 Hf at 1.99 Å. One O lies between the sites, with 2 Si at 1.60 to 1.85 Å. One Hf lies 0.85 Å from a 4-fold site of Si, with 6 O at 1.95 to 2.70 Å. A 4-fold site of Si is empty, 1.64 Å from the O, 1.94 Å from the O and 2.26 Å from the Hf. A 2-fold site of O is empty, 1.08 Å from the O, 3.09 Å from the O and 1.01 Å from the Hf. A 2-fold site of O is empty, 2.42 Å from the O, 1.09 Å from the O and 3.47 Å from the Hf.", "relaxation_energy_eV": {"HSE06": 3.52, "DD-r²SCAN": 4.59, "HISS": 4.32, "r²SCAN": 2.37}, "phonon_energy_meV": {"HSE06": 41, "DD-r²SCAN": 41, "HISS": 43, "r²SCAN": 38}, "Huang_Rhys_factor": {"HSE06": 81.0, "DD-r²SCAN": 110.0, "HISS": 95.0, "r²SCAN": 56.0}}, {"charge": -3, "net_spin_μB": 1, "structure_in_HSE06": "One Si lies between the sites, with 4 O at 1.59 to 1.67 Å. One O lies between the sites, with 1 Si at 1.59 Å and 1 Hf at 2.08 Å. One O lies between the sites, with 1 Si at 1.89 Å, 1 Hf at 2.18 Å and 2 O at 2.27 to 2.40 Å. One Hf lies 0.65 Å from a 2-fold site of O, with 6 O at 2.00 to 2.18 Å. A 4-fold site of Si is empty, 1.41 Å from the Si, 2.27 Å from the O and 4.44 Å from the O. A 2-fold site of O is empty, 1.25 Å from the Si, 1.09 Å from the O and 3.50 Å from the O. A 4-fold site of Si is empty, 4.55 Å from the Si, 3.12 Å from the O and 2.67 Å from the O. A 4-fold site of Si is empty, 1.97 Å from the Si, 1.45 Å from the O and 2.50 Å from the O.", "relaxation_is_a_rough_one_from_an_extended_curve_in": "HSE06, DD-r²SCAN, HISS and r²SCAN", "relaxation_energy_eV": {"HSE06": 5.26, "DD-r²SCAN": 6.16, "HISS": 5.93, "r²SCAN": 4.8}, "phonon_energy_meV": {"HSE06": 24, "DD-r²SCAN": 25, "HISS": 25, "r²SCAN": 24}, "Huang_Rhys_factor": {"HSE06": 210.0, "DD-r²SCAN": 240.0, "HISS": 230.0, "r²SCAN": 190.0}}], "electron_capture": {"reaction": "Hf_Si–v_Si(-2) + e⁻ → Hf_Si–v_Si(-3)", "centre": "repulsive", "energy_released_eV": {"HSE06": 2.46, "DD-r²SCAN": 3.86, "HISS": 3.01, "r²SCAN": 2.38}, "Marcus's_barrier_eV": {"HSE06": 0.21, "DD-r²SCAN": 0.11, "HISS": 0.22}, "absorbed_light_that_frees_the_carrier_eV": {"HSE06": 5.98, "DD-r²SCAN": 8.45, "HISS": 7.33, "r²SCAN": 4.75}, "no_cross_section": "No usable electron–phonon coupling was obtained."}, "hole_capture": {"reaction": "Hf_Si–v_Si(-3) + h⁺ → Hf_Si–v_Si(-2)", "centre": "attractive", "energy_released_eV": {"HSE06": 5.36, "DD-r²SCAN": 6.72, "HISS": 5.97, "r²SCAN": 4.23}, "barrier_on_the_curves_eV": {"HSE06": "not found, as the level stops moving", "DD-r²SCAN": "not found, as the level stops moving", "HISS": "not found, as the level stops moving", "r²SCAN": "not found, as the level stops moving"}, "Marcus's_barrier_eV": {"HSE06": 0.05, "DD-r²SCAN": 0.08, "HISS": 0.03}, "emitted_light_eV": {"HSE06": 1.85, "DD-r²SCAN": 2.13, "HISS": 1.65, "r²SCAN": 1.86}, "no_cross_section": "No usable electron–phonon coupling was obtained."}, "agreement_between_methods": {"the_level_lies": {"in the gap's upper half": "HSE06, DD-r²SCAN, HISS and r²SCAN"}, "the_electron's_capture_is": {"not inverted": "HSE06, DD-r²SCAN, HISS and r²SCAN"}, "the_hole's_capture_is": {"inverted": "HSE06, DD-r²SCAN, HISS and r²SCAN"}, "range_of_λ_among_the_hybrids_as_percent_of_its_mean": 20}, "atoms_in_HSE06": {"orbital_that_takes_the_carrier": "By Löwdin's projections at x = 0.5 and one k-point, which can make like atoms differ, it has 49% on O1 (mostly p) and 38% on O3 (mostly p), and 1% on the half of the atoms that is furthest from the defect.", "bonds_and_near_distances_that_change_most_Å_from_-2_to_-3": ["Si3–O1 3.223 → 1.893", "O3–O1 1.435 → 2.605", "Si2–O8 1.888 → 2.849", "O4–O1 2.899 → 3.541", "O3–Hf1 2.697 → 2.078", "O1–O2 2.518 → 2.825", "O4–O3 2.907 → 2.687", "O1–Hf1 1.989 → 2.176", "Si2–O2 1.855 → 1.673"], "columns": "atom | place at x = 0, in Å from the defect's middle | move to x = 1, in Å | moments at x = 0 and 1, in μB | Bader charges likewise", "nearest_atoms": ["O1 | -0.36 -0.95 0.25 | 0.41 0.42 1.41 | 0.00 0.80 | -0.67 -0.90", "O2 | 1.86 -0.16 -0.64 | 0.04 0.24 0.26 | 0.00 0.01 | -1.64 -1.68", "Hf1 | -1.95 0.23 0.49 | 0.30 -0.20 -0.07 | 0.00 0.00 | 2.79 2.86", "O3 | -0.38 -1.22 -1.16 | 0.00 0.22 0.30 | 0.00 0.06 | -0.86 -1.52", "Si1 | 2.52 -0.11 0.81 | 0.11 0.11 0.24 | 0.00 0.00 | 3.32 3.33", "O4 | -1.14 1.58 -0.94 | 0.09 0.02 -0.01 | 0.00 0.00 | -1.57 -1.58", "Si2 | 1.16 -1.43 -1.79 | -0.02 0.38 0.46 | 0.00 0.01 | 3.33 3.34", "O5 | -3.59 0.50 -0.53 | 0.13 -0.18 0.14 | 0.00 0.00 | -1.54 -1.55", "O6 | -2.06 1.36 2.08 | 0.09 -0.01 -0.18 | 0.00 0.02 | -1.53 -1.53", "Si3 | 1.12 -1.86 2.96 | -0.15 0.16 -0.12 | 0.00 0.01 | 3.35 3.35", "O7 | 0.19 -0.68 3.56 | -0.12 -0.14 0.35 | 0.00 0.07 | -1.68 -1.63", "O8 | 0.27 -2.60 -2.98 | -0.24 -0.46 -0.05 | 0.00 0.00 | -1.64 -1.61", "O9 | -0.47 -5.14 -3.50 | -0.16 -0.38 -0.35 | 0.00 0.00 | -1.68 -1.68"]}, "curves_in_HSE06": {"columns": "x | Q in u½Å | the cell's energy in eV above its own minimum, of Hf_Si–v_Si(-2) | of Hf_Si–v_Si(-3). Brackets mark a point that the curve leaves out, as one charge's electrons are changing their state there or before it, and a dash one that wasn't obtained.", "points": ["-0.25 | -3.02 | 2.650 | (6.779)", "-0.20 | -2.36 | 1.441 | (5.579)", "-0.14 | -1.66 | 0.633 | (4.779)", "-0.09 | -1.03 | 0.220 | (4.372)", "0.00 | 0.00 | 0.000 | (4.156)", "0.10 | 1.20 | 0.207 | 3.718", "0.20 | 2.39 | 0.687 | 2.751", "0.30 | 3.59 | 1.275 | 2.049", "0.40 | 4.79 | 1.860 | 1.560", "0.50 | 5.98 | 2.372 | 1.194", "0.60 | 7.18 | 2.767 | 0.882", "0.70 | 8.38 | 3.021 | 0.588", "0.80 | 9.58 | 3.131 | 0.309", "0.90 | 10.77 | 3.153 | 0.090", "1.00 | 11.97 | 3.185 | 0.000", "1.13 | 13.52 | 3.388 | 0.195", "1.22 | 14.63 | 3.759 | 0.627", "1.32 | 15.83 | 4.454 | 1.423", "1.42 | 17.02 | (5.500) | 2.618"]}, "host_crystal": {"primitive_cell_Å": ["4.9192 0.0000 0.0000", "-2.4596 4.2602 0.0000", "0.0000 0.0000 5.4160"], "supercell_matrix": [[-2, 1, 0], [-2, -3, 0], [2, 1, 2]], "nearest_image_Å": 13, "means_over_directions_in_r²SCAN": {"optical_permittivity": 2.4, "static_permittivity": 4.5, "mean_longitudinal_optical_phonon_meV": 124}, "masses_of_one_band_and_valley_in_HSE06": {"electron": {"density_of_states": 0.49, "harmonic_mean": 0.49}, "hole": {"density_of_states": 4.2, "harmonic_mean": 3.0}}}, "notes_on_the_results": {"notes_with_values_in_HSE06_unless_they_name_another_method": ["This Hf_Si–v_Si(-2) lies 1.62 eV above the lowest that was found at that charge, which is no longer the defect as it's named. The level between the two charges' lowest states is at 6.98 eV from the valence band's edge.", "Hf_Si–v_Si(-2) is never the lowest charge among the forms that keep its name (a negative U), by at least 0.07 eV: -1 and -4 are equal at 5.89 eV from the valence band's edge.", "The search for starts, in HSE06 or r²SCAN, met a state well under its own lowest Hf_Si–v_Si(-2), at this charge or another, in which the host had rearranged further or another defect had formed. That state wasn't taken as a start.", "At the other charge's structure Hf_Si–v_Si(-2) has a lower electronic state than the one whose values are given: by 1.24 eV in HSE06 (net spin 2 μB), 2.79 eV in DD-r²SCAN (net spin 0 μB), 2.09 eV in HISS (net spin 0 μB) and 0.67 eV in r²SCAN (net spin 2 μB).", "The search for starts, in HSE06 or r²SCAN, met a state well under its own lowest Hf_Si–v_Si(-3), at this charge or another, in which the host had rearranged further or another defect had formed. That state wasn't taken as a start.", "In Hf_Si–v_Si(-3) an atom has taken another's site.", "In HSE06, DD-r²SCAN, HISS and r²SCAN the charge correction of Hf_Si–v_Si(-3) is large or fits poorly, so the level is less sure.", "In HSE06, DD-r²SCAN, HISS and r²SCAN the level stops moving along the line before it reaches the valence band. An excited state, which an extended curve may follow, or other motions could still take it there, so this doesn't show that holes are captured slowly.", "In HSE06, DD-r²SCAN and HISS an atom moves by over 0.6 Å, so one straight vibration describes the change only roughly.", "In r²SCAN a curve has a hump between the minima, so the straight line is a poor path, and its barriers, phonon energies and cross-sections may be far off.", "A level that involves a strongly relaxed state can depend on the cell. "]}, "run_times": ["HSE06 relaxation and search for lower electronic states in our DFT code, 3 runs (143 atoms): 17 to 38 s each on one H100.", "HSE06 in our DFT code: both charges' relaxations, the points of both curves, and the searches for lower electronic states (143 atoms): 275 s on one H100.", "HSE06 relaxation of the perfect supercell, and band edges in the primitive cell, in our DFT code (144 atoms): 15 s on one H200.", "DD-r²SCAN in our DFT code: both charges' relaxations, the points of both curves, and the searches for lower electronic states (143 atoms): 399 s on one H100.", "DD-r²SCAN relaxation of the perfect supercell, and band edges in the primitive cell, in our DFT code (144 atoms): 14 s on one H200.", "HISS in our DFT code: both charges' relaxations, the points of both curves, and the searches for lower electronic states (143 atoms): 348 s on one H100.", "HISS relaxation of the perfect supercell, and band edges in the primitive cell, in our DFT code (144 atoms): 24 s on one H200.", "r²SCAN in our DFT code: both charges' relaxations, the points of both curves, and the searches for lower electronic states (143 atoms): 1,075 s on 32 vCPUs (AMD EPYC 9755).", "r²SCAN relaxation of the perfect supercell, and band edges in the primitive cell, in our DFT code (144 atoms): 10 s on 32 vCPUs (AMD EPYC)."]}